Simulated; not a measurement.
{"formula": "Ga4SnS7", "space_group": "Pc", "property": "the band gap in LAK, TASK, mTASK or HLE17, semilocal stand-ins for a hybrid", "method": {"name": "a meta-GGA made for gaps, starting from the crystal as relaxed in r²SCAN", "program": "VASP 6.6.1", "settings": {"functional": "TASK"}, "run_in": "TASK", "in_general": "Each meta-GGA is self-consistent on the ground state's structure and magnetic order, without spin–orbit coupling. Against measured gaps, our mean signed errors for s–p semiconductors and for insulators over 4.5 eV were: TASK +0.1 and −0.5 eV, mTASK +0.4 and +0.5, LAK −0.2 and −2.4, HLE17 −0.3 and −1.7, and r²SCAN −0.6 and −2.5. All were low for oxides with empty d shells, and TASK averaged −0.7 in oxides and fluorides. VASP gives the levels, and our own scripts find the band edges. Any check in GPAW calls Libxc through a wrapper of our own for LAK and HLE17, and makes some of its PAW files afresh."}, "structure": {"cell": {"a": 7.31, "b": 6.42, "c": 12.515, "beta": 106.36}, "sites": [["Ga", "2a", 0, 0.0605, 0], ["Ga", "2a", 0.2491, 0.4251, 0.508], ["Ga", "2a", 0.3703, 0.2469, 0.2424], ["Ga", "2a", 0.5044, 0.0726, 0.0022], ["Sn", "2a", 0.8489, 0.3677, 0.1984], ["S", "2a", 0.0916, 0.0642, 0.1915], ["S", "2a", 0.2163, 0.2435, 0.9294], ["S", "2a", 0.3629, 0.4198, 0.6924], ["S", "2a", 0.4771, 0.2628, 0.4367], ["S", "2a", 0.6029, 0.0608, 0.1935], ["S", "2a", 0.7325, 0.2586, 0.9565], ["S", "2a", 0.9626, 0.2702, 0.4358]], "relaxed_in": "r²SCAN", "starting_structure": "a measured one from the Crystallography Open Database"}, "values": {"band_gap_in_TASK_in_eV": 3.49, "excess_of_the_least_direct_gap_over_the_band_gap_in_TASK_in_eV": 0.16}, "notes_on_the_results": {"notes": ["Band gap in TASK, by VASP, on the structure that r²SCAN gave: 3.49 eV, indirect, from the zone-boundary point k = (0.5, 0, 0) to Γ. The least direct gap is 3.65 eV, at Γ. Here k is in the reciprocal axes of the conventional cell.", "Band gap in r²SCAN itself, by our DFT code in the ground state: 2.70 eV, indirect, from the zone-boundary point k = (0.5, 0, 0) to Γ."]}, "run_times": {"this_calculation": ["VASP, TASK ground state and band-edge search (24 atoms, 24 k-points): 28 min on 16 vCPUs (AMD EPYC)."]}}